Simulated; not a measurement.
{"material": "amorphous Hf₉₄Mg₆ oxide", "family": "amorphous high-κ oxides", "design": {"base": "Hf", "second": "Mg", "second_percent": 6, "third": null, "third_percent": 0, "fourth": null, "fourth_percent": 0, "nitrogen": 0}, "nominal_atomic_percent": {"Hf": 31.97, "Mg": 2.04, "O": 65.99}, "method": "One cell of this glass, which learned potentials quenched from the melt and DFT then relaxed. One cell's values scatter about the glass's. Springs kept the hot anions from pairing. So fast a quench leaves more disorder than a real glass has, and the composition may really crystallise or unmix. VASP then calculated the cells in r²SCAN+rVV10 at one k-point, without spin. A cell counts as relaxed if no force is over 0.15 eV/Å. A learned potential proposes how the ions follow a strain or a field, and directions in which it slides are pinned. That can leave one cell's modulus a fifth too high. The moduli are Voigt's averages, an upper bound. Neighbours are counted within 1.32 times the cation's usual distance to its three nearest anions, and their means are over the cations. The mean bond length averages each kind of bond's median. The formation energy is from the elements' crystals and molecules, whose runs had their own cutoff and k-meshes, with no correction. The electrons' responses are plain r²SCAN's. The spectrum is of independent electrons on a finer mesh, with the empty bands raised by HSE06's shift. Tauc's line is fitted where α is 30,000 to 200,000 per cm, and no gap is given where it ends well below the cells' lowest transitions. The index is at 633 nm, from ε∞ in a finite field, with that spectrum's dispersion.", "check_against_measurements": {"summary": "Against measurements on dense films and bulk glasses of oxides and oxynitrides, this method's mean error, and its root-mean-square error in a change, were: density 1% low and 5% (45 cases); Young's modulus 18% low and 21% (29 cases); index 1% high and 3% (34 cases); dielectric constant κ 3% low and 37% (76 cases); Tauc gap 13% low and 23% (31 cases, and 1 with no value). Over amorphous materials of all sorts, they were 1% high and 2% for 50 bond lengths, and 1% high and 13% for 53 coordination numbers. No formation energy or thermal conductivity was compared.", "properties": {"density": {"bar": "met", "least_change_taken_as_resolved": "12%"}, "Young's modulus": {"bar": "missed, with an error in a change of 21% (23% among films), against a bar of 11% and 64% for predicting no change", "least_change_taken_as_resolved": "26%"}, "refractive index": {"bar": "missed, with an error in a change of 4.1% among films, against a bar of 3.5% and 19% for predicting no change", "least_change_taken_as_resolved": "7%"}, "dielectric constant κ": {"bar": "missed, with an error in a change of 37% (45% among films), against a bar of 15% and 90% for predicting no change", "least_change_taken_as_resolved": "57%"}, "Tauc gap": {"bar": "missed, with an error in a change of 23%, against a bar of 9% and 39% for predicting no change", "least_change_taken_as_resolved": "26%"}, "mean bond length": {"bar": "missed, with an error in a change of 2.7% among films, against a bar of 2% and 22% for predicting no change", "least_change_taken_as_resolved": "4%"}, "mean coordination number": {"bar": "missed, with an error in a change of 13% (15% among films), against a bar of 10% and 69% for predicting no change", "least_change_taken_as_resolved": "17%"}}}, "atoms_in_the_cell": {"Hf": 32, "Mg": 2, "O": 66}, "density_g_per_cm3": 9.271, "youngs_modulus_gpa": 150.485, "mean_coordination": 6.294, "mean_bond_length_angstrom": 2.104, "formation_energy_ev_per_atom": -3.69, "static_dielectric_constant": 18.728, "refractive_index": 2.085, "tauc_gap_ev": 5.396, "bulk_modulus_gpa": 151.469, "shear_modulus_gpa": 56.386, "electronic_dielectric_constant": 4.221, "hse06_gap_between_levels_at_gamma_ev": 5.426, "failures": [], "structure_from_the_learned_potential": {"cubic_cell_side_angstrom": 10.712, "positions_angstrom": {"Hf": [[3.188, 0.818, 7.69], [9.416, 3.555, 1.17], [5.524, 4.021, 6.516], [2.61, 5.145, 7.462], [2.049, 4.585, 1.99], [6.017, 10.418, 1.889], [5.687, 3.822, 2.066], [8.966, 2.721, 5.925], [1.665, 3.056, 9.546], [4.673, 5.511, 10.108], [1.387, 6.765, 4.864], [5.832, 2.292, 9.264], [6.202, 1.442, 4.499], [7.511, 5.213, 4.067], [0.297, 0.074, 5.687], [1.098, 9.375, 2.578], [10.1, 6.725, 1.722], [0.994, 10.118, 10.006], [2.056, 2.93, 5.28], [5.201, 7.358, 6.485], [8.016, 4.968, 9.327], [8.939, 0.657, 2.954], [3.525, 9.828, 4.714], [8.44, 9.522, 10.503], [1.895, 8.477, 7.417], [0.404, 6.506, 9.541], [4.491, 9.151, 10.129], [6.39, 10.052, 7.714], [9.171, 1.881, 8.949], [4.257, 7.117, 2.589], [9.008, 8.15, 7.146], [2.965, 1.217, 2.058]], "Mg": [[10.175, 5.206, 6.897], [7.049, 7.013, 1.549]], "O": [[8.616, 7.818, 0.72], [5.302, 8.407, 8.373], [3.636, 4.159, 5.9], [6.638, 5.89, 10.518], [2.131, 1.125, 9.456], [9.511, 9.634, 6.037], [4.004, 5.132, 1.432], [1.168, 4.864, 5.738], [5.761, 8.443, 2.141], [5.858, 1.864, 2.187], [0.176, 2.092, 5.092], [0.064, 7.141, 6.433], [7.129, 10.57, 3.616], [4.22, 7.324, 0.277], [8.504, 6.528, 2.977], [0.716, 4.837, 8.48], [9.868, 0.2, 9.903], [4.202, 10.696, 0.872], [9.682, 1.241, 7.121], [6.427, 9.602, 10.595], [2.916, 1.108, 5.689], [10.035, 1.957, 2.012], [9.088, 6.347, 8.285], [7.99, 3.1, 10.289], [1.573, 8.994, 5.243], [8.205, 2.043, 4.186], [10.515, 2.858, 10.186], [10.692, 4.714, 2.335], [4.58, 2.469, 7.739], [0.389, 7.513, 3.252], [1.98, 2.805, 7.477], [0.305, 8.637, 0.776], [6.932, 2.559, 6.238], [2.658, 3.016, 3.322], [4.867, 0.285, 8.871], [4.555, 0.374, 3.493], [2.018, 0.261, 3.563], [0.107, 8.447, 8.782], [1.256, 6.058, 0.611], [6.399, 4.092, 8.43], [9.0, 4.673, 5.322], [4.643, 5.776, 7.811], [2.877, 6.924, 6.268], [5.239, 3.462, 0.068], [7.323, 1.017, 8.743], [1.539, 0.093, 1.122], [2.312, 2.883, 0.841], [7.042, 8.276, 6.505], [2.96, 8.681, 2.855], [9.508, 5.423, 0.037], [3.611, 9.52, 6.783], [10.29, 10.174, 3.663], [2.636, 5.952, 3.437], [9.041, 3.674, 7.827], [8.022, 0.128, 1.26], [2.679, 9.284, 9.26], [8.145, 9.263, 8.549], [6.324, 5.774, 5.728], [4.624, 8.02, 4.646], [1.248, 10.483, 7.466], [5.749, 0.165, 6.021], [2.178, 6.849, 8.651], [3.13, 4.434, 9.373], [7.699, 4.061, 2.238], [5.92, 5.885, 2.845], [5.817, 3.575, 4.211]]}}, "structure_relaxed_by_dft": {"cubic_cell_side_angstrom": 10.688, "positions_angstrom": {"Hf": [[3.195, 0.811, 7.666], [9.39, 3.537, 1.175], [5.508, 4.019, 6.505], [2.599, 5.12, 7.443], [2.042, 4.574, 1.982], [6.027, 10.402, 1.882], [5.657, 3.822, 2.072], [8.954, 2.737, 5.914], [1.652, 3.051, 9.52], [4.67, 5.49, 10.063], [1.389, 6.754, 4.847], [5.819, 2.28, 9.254], [6.185, 1.45, 4.489], [7.484, 5.205, 4.061], [0.328, 0.096, 5.678], [1.09, 9.36, 2.557], [10.057, 6.713, 1.725], [1.001, 10.102, 9.953], [2.054, 2.932, 5.259], [5.165, 7.354, 6.472], [8.005, 4.947, 9.312], [8.921, 0.653, 2.972], [3.522, 9.807, 4.695], [8.448, 9.478, 10.479], [1.878, 8.445, 7.394], [0.399, 6.498, 9.529], [4.491, 9.135, 10.116], [6.382, 10.028, 7.696], [9.147, 1.868, 8.927], [4.234, 7.094, 2.569], [8.975, 8.126, 7.114], [2.963, 1.218, 2.042]], "Mg": [[10.155, 5.205, 6.895], [7.015, 6.995, 1.546]], "O": [[8.576, 7.758, 0.697], [5.298, 8.382, 8.366], [3.627, 4.145, 5.872], [6.622, 5.855, 10.521], [2.137, 1.126, 9.422], [9.524, 9.616, 6.044], [3.983, 5.123, 1.42], [1.153, 4.847, 5.718], [5.731, 8.429, 2.124], [5.884, 1.861, 2.187], [0.174, 2.105, 5.067], [0.088, 7.128, 6.434], [7.11, 10.544, 3.628], [4.212, 7.302, 0.266], [8.47, 6.538, 2.993], [0.71, 4.821, 8.471], [9.844, 0.196, 9.867], [4.213, 0.001, 0.863], [9.684, 1.251, 7.099], [6.432, 9.593, 10.562], [2.856, 1.08, 5.67], [10.023, 1.94, 2.015], [9.064, 6.339, 8.27], [7.955, 3.067, 10.271], [1.577, 8.975, 5.234], [8.184, 2.051, 4.184], [10.479, 2.849, 10.164], [10.661, 4.701, 2.333], [4.561, 2.472, 7.724], [0.391, 7.501, 3.241], [1.971, 2.808, 7.445], [0.258, 8.616, 0.759], [6.924, 2.568, 6.234], [2.68, 3.003, 3.306], [4.858, 0.281, 8.853], [4.543, 0.388, 3.478], [2.018, 0.254, 3.539], [0.104, 8.43, 8.762], [1.26, 6.04, 0.617], [6.367, 4.096, 8.431], [8.976, 4.687, 5.322], [4.625, 5.758, 7.788], [2.883, 6.901, 6.244], [5.221, 3.451, 0.077], [7.306, 1.016, 8.699], [1.556, 0.074, 1.096], [2.292, 2.878, 0.832], [7.012, 8.284, 6.473], [2.942, 8.653, 2.841], [9.488, 5.394, 0.039], [3.61, 9.478, 6.766], [10.285, 10.162, 3.673], [2.632, 5.927, 3.435], [9.012, 3.673, 7.819], [8.037, 0.088, 1.277], [2.682, 9.244, 9.24], [8.125, 9.226, 8.527], [6.301, 5.773, 5.719], [4.612, 8.003, 4.62], [1.252, 10.454, 7.476], [5.701, 0.188, 6.017], [2.169, 6.822, 8.626], [3.121, 4.416, 9.353], [7.682, 4.061, 2.232], [5.893, 5.868, 2.844], [5.794, 3.571, 4.21]]}}, "run_times": ["melt and quench on the learned potential PET-MAD-S 1.6 (with VASP's single points, to correct its pressure), 6 runs (100 atoms): 6,695 to 9,202 s each on 4 vCPUs (AMD EPYC).", "r²SCAN+rVV10 relaxation in VASP, 6 runs (100 atoms): 271 to 795 s each on 16 vCPUs (AMD EPYC, Intel Xeon).", "r²SCAN response to a field in VASP, 4 runs (100 atoms): 1,094 to 3,861 s each on 16 vCPUs (AMD EPYC).", "r²SCAN+rVV10 force constants in VASP, 4 runs (100 atoms): 610 to 1,038 s each on 16 vCPUs (AMD EPYC).", "r²SCAN+rVV10 elastic constants in VASP, 6 runs (100 atoms): 793 to 1,322 s each on 16 vCPUs (AMD EPYC, Intel Xeon).", "HSE06 levels in VASP, 4 runs (100 atoms): 163 to 388 s each on 16 vCPUs (AMD EPYC, Intel Xeon).", "r²SCAN optical spectrum in VASP, 4 runs (100 atoms): 572 to 1,087 s each on 16 vCPUs (AMD EPYC)."]}